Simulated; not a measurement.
{"step": "Rh(CH3C(O)CHC(CH2)O)* → Rh* + CH3C(O)CHC(CH2)O*", "face": "Rh(100)", "about": "Part of a network of reactions for the thermal atomic layer deposition of Rh on itself. The slab was cut from the crystal at rev-vdW-DF2's lattice (a = 3.811 Å), and is 7.6 Å thick, with its lowest 60% of atoms held. In rev-vdW-DF2 its surface energy is 14% above that of the lowest face that was tried, (111). In rev-vdW-DF2's tests of this slab with Cl, CO and an adatom, a finer k-mesh than the energies' moved an energy of adsorption by up to 0.01 eV (0.6%), a wider cell (where the site was the same) by 0.007 eV (0.4%), and more held layers by 0.02 eV (1.1%), where the percentages are of those energies' mean size.", "method": "Plane-wave PAW DFT in our DFT code. rev-vdW-DF2 made the structures and vibrations, from starts that learned potentials proposed, and r²SCAN+rVV10, optB88-vdW and RPBE are single points on those structures. optB88-vdW is close kin to rev-vdW-DF2, so their agreement shows little, and RPBE has no dispersion, so it binds large fragments too weakly. A star marks what is adsorbed. Each fragment is alone in its cell on a clean face, where a film that grows is crowded and rough. Energies are electronic, with no zero-point energy unless they say so. The slab is Rh80, with its lowest 48 atoms held, in a cell of 1.16 nm² by 25 Å, with a dipole correction. Its k-mesh is 2×2 shifted for structures and 3×3 for energies, which are extrapolated from a Gaussian smearing of 0.2 eV. Each energy had a search for lower electronic states. rev-vdW-DF2's also tested for a magnet, and the other methods have spin only where it found one. Wavenumbers are with the slab held still, so by the reduced mass the stretch of a bond to one of its atoms is too low, by up to about half where that atom is much the lighter. Reactants and products are each at their lowest found, and apart, from runs that aren't among those timed here. Atoms count as bonded within 1.22 times the sum of their covalent radii plus 0.1 Å, and hollows of different stacking aren't told apart.", "search": "The learned potential PET-MAD began 32 scans, and refined the lowest, which it also tried at 24 other places. Another learned potential climbed from 32 copies of the lowest tops. DFT tried 3 of the lowest paths, and a lower one may exist. Moves between sites and conformers are taken to be faster than the step. One calculator jumped between all these structures, which is the likely cause of any warning on its trajectory's energy.", "known_errors": ["Against 15 barriers of small molecules on Ru, Rh, Ir and NiAl, derived from measurements (three are those of functionals that match molecular beams, one of them RPBE), the mean absolute error was 0.41 eV (46% of the mean size) in rev-vdW-DF2, 0.50 (55%) in r²SCAN+rVV10, 0.35 (39%) in optB88-vdW and 0.16 (18%) in RPBE. On average rev-vdW-DF2 put the 7 from the gas 0.56 eV (77%) too low, the 5 splittings on the surface 0.29 eV (31%) too low and the 3 recombinations 0.28 eV (22%) too high. In rev-vdW-DF2, 29 differences between them of over 0.2 eV (0.87 on average) were 58% off, and 86% had the right sign. So rev-vdW-DF2 missed our pass mark (0.2 eV and 25%, with differences under 50% off and 85% right in sign). RPBE met it. Trends between faces are barely tested. No measured case had a halogen, a precursor or a large ligand, or was on Mo or a silicide.", "In all 26 whole reactions that were checked against tabulated enthalpies (of metal halides, carbonyls and RuO₄), all four methods put the way from the gaseous precursor to the film too far uphill, by a mean 1.6 to 1.9 eV a molecule (47% to 57% of the mean size). Their spread doesn't show this error, and how it's shared among the steps is unknown.", "A random 162 steps were searched again on PET-MAD alone, about three times as hard and from another seed. In rev-vdW-DF2 its top was over 0.1 eV lower (about 14% of a typical barrier) in 24, and that much higher in 11. Only 10 of the lower ones were converged saddles that lead to the products, and those were at most 0.5 eV lower.", "As a test of the program alone, VASP made r²SCAN+rVV10 single points on the same structures for 1099 steps of smaller fragments without spin. Its barriers differed from our DFT code's by a mean 0.004 eV (0.6% of their mean size), and by at most 0.03."], "outcome": "The top is a saddle that was converged on DFT's forces, with a negative curvature along its mode. DFT relaxations from its two sides gave the structures before and after it. Those could stop at 0.05 eV/Å, so either may be a shelf and no true minimum. The Rh–C distance is already 2.84 Å in the minimum before this saddle, which is past what counts as a bond. DFT also followed that first stretch, and its top lies 0.17 eV lower in rev-vdW-DF2, though that is no converged saddle.", "top_above_the_reactants_eV": {"r²SCAN+rVV10": 0.92, "optB88-vdW": 0.96, "RPBE": 1.09}, "reaction_energy_eV": {"rev-vdW-DF2": 0.05, "r²SCAN+rVV10": -0.01, "optB88-vdW": 0.04, "RPBE": 0.17, "range": "0.18 eV, of values near zero (0.06 eV without RPBE)", "signs": "too near zero to tell"}, "rates": {"about": "By transition-state theory, at kT/h over the highest in free energy of the top and the two sides, with no tunnelling, diffusion or count of equivalent paths. Where two fragments meet, a constant is per site, and is to be multiplied by both coverages. The adsorbate's atoms vibrate harmonically on a rigid slab, with imaginary modes and those under 50 cm⁻¹ raised to that, which understates the entropy of what is loosely bound.", "°C": [200, 300, 400], "forward": {"rev-vdW-DF2_zero_point_change_to_the_top_eV": -0.02, "rev-vdW-DF2_prefactor_over_the_top_at_300_°C_per_s": "3.1e+12", "log10_rate_constant_per_s": {"rev-vdW-DF2": [2.2, 4.0, 5.3], "r²SCAN+rVV10": [3.0, 4.7, 5.8], "optB88-vdW": [2.5, 4.2, 5.5], "RPBE": [1.2, 3.2, 4.6], "range": [1.8, 1.5, 1.2], "range_without_RPBE": [0.8, 0.7, 0.5]}}, "backward": {"rev-vdW-DF2_zero_point_change_to_the_top_eV": -0.05, "rev-vdW-DF2_prefactor_over_the_top_at_300_°C_per_s": "1.3e+13", "log10_rate_constant_per_s": {"rev-vdW-DF2": [3.6, 5.3, 6.5], "r²SCAN+rVV10": [3.7, 5.4, 6.5], "optB88-vdW": [3.7, 5.4, 6.6], "RPBE": [3.8, 5.5, 6.6], "range": [0.2, 0.2, 0.1], "range_without_RPBE": [0.1, 0.1, 0.1]}}}, "in_rev-vdW-DF2": {"apart": {"Rh(CH3C(O)CHC(CH2)O)*": "Rh to 4 Rh; C to 1 Rh (×4); O to 1 Rh", "Rh*": "Rh to 4 Rh", "CH3C(O)CHC(CH2)O*": "C to 1 Rh (×3); O to 2 Rh (×2)"}, "along_the_path": {"before": {"eV_against_the_top_on_the_structures_mesh": -0.17, "parting_Rh1–C10_Å": 2.84, "bonded": "Rh to 4 Rh; C to 1 Rh (×4); O to 1 Rh; O to 2 Rh"}, "top": {"eV_against_the_top_on_the_structures_mesh": 0.0, "parting_Rh1–C10_Å": 3.07, "bonded": "Rh to 4 Rh; C to 1 Rh (×4); O to 1 Rh (×2)"}, "after": {"eV_against_the_top_on_the_structures_mesh": -0.06, "parting_Rh1–C10_Å": 3.36, "bonded": "Rh to 4 Rh; C to 1 Rh (×3); O to 2 Rh; C to 2 Rh; O to 1 Rh"}}, "at_the_top": {"bonds_to_the_slab_Å": {"Rh1–Rh(s)": [2.51, 2.52, 2.55, 2.55], "C2–Rh(s)": [2.15], "C5–Rh(s)": [2.39], "O6–Rh(s)": [2.15], "C7–Rh(s)": [2.16], "C9–Rh(s)": [2.2], "O14–Rh(s)": [2.13]}, "own_bonds_Å": {"C2–C5": 1.44, "C5–O6": 1.33, "C5–C7": 1.46, "C7–C9": 1.46, "C9–C10": 1.51, "C9–O14": 1.35}, "bader_charge_e": -0.91, "bader_charges_e": {"Rh1": -0.03, "C2": -0.12, "C5": 0.63, "O6": -1.05, "C7": -0.13, "C9": 0.56, "C10": 0.01, "O14": -1.0}, "work_function_eV": {"clean": 5.37, "with_it": 4.67}, "d_band_centre_of_the_bonded_atoms_when_clean_eV": -1.69, "largest_move_of_a_slab_atom_Å": 0.12, "wavenumbers_cm-1": "56i 98 112 114 134 156 177 199 226 243 260 314 367 388 413 465 525 592 598 696 763 836 877 912 947 969 989 1131 1193 1242 1280 1311 1362 1392 1403 1410 2772 2932 2971 2990 3014 3075", "structure_Å": "Rh1 0.00 0.00 1.67; C2 6.98 0.80 2.16; H3 7.56 -0.11 2.35; H4 7.34 1.69 2.69; C5 5.56 0.62 2.01; O6 5.08 -0.61 1.85; C7 4.79 1.86 1.98; H8 5.41 2.75 2.10; C9 3.36 2.14 2.02; C10 2.45 1.36 2.93; H11 2.60 1.72 3.97; H12 2.69 0.28 2.89; H13 1.38 1.54 2.67; O14 3.02 3.43 1.80; Rh(s) -1.35 1.39 0.02; Rh(s) -1.35 -1.35 0.04; Rh(s) 1.31 1.36 -0.03; Rh(s) 1.36 -1.34 0.03; Rh(s) 6.79 1.36 0.10; Rh(s) 4.02 -1.27 0.10; Rh(s) 3.96 1.42 0.03; Rh(s) 4.05 4.13 0.07"}}, "run_times": ["a search for a fragment's poses with the learned potential PET-MAD (94 atoms): 1,279 s on 16 vCPUs (Intel Xeon).", "a search for a step's saddles with the learned potential PET-MAD (94 atoms): 1,145 s on 16 vCPUs (Intel Xeon).", "rev-vdW-DF2 search for a saddle and its ends in our DFT code, with the learned potential PET-MAD choosing the steps, 3 runs (94 atoms): 643 to 2,776 s each on 16 vCPUs (AMD EPYC, Intel Xeon).", "rev-vdW-DF2 relaxation of a slab in our DFT code (80 atoms): 67 s on 16 vCPUs (Intel Xeon).", "rev-vdW-DF2 single point on a slab in our DFT code, with a search for lower electronic states, 3 runs (80 to 94 atoms): 36 to 757 s each on 16 vCPUs (AMD EPYC, Intel Xeon).", "r²SCAN+rVV10 single point on a slab in our DFT code, with a search for lower electronic states, 2 runs (80 to 94 atoms): 157 to 215 s each on 16 vCPUs (AMD EPYC).", "optB88-vdW single point on a slab in our DFT code, with a search for lower electronic states, 2 runs (80 to 94 atoms): 129 to 173 s each on 16 vCPUs (Intel Xeon).", "RPBE single point on a slab in our DFT code, with a search for lower electronic states, 2 runs (80 to 94 atoms): 56 to 153 s each on 16 vCPUs (AMD EPYC, Intel Xeon).", "searches for saddles and their ends with a learned potential, and not DFT (94 atoms): 25 s on one shared H100.", "rev-vdW-DF2 force constants of an adsorbate by finite differences in our DFT code, 3 runs (94 atoms): 540 to 976 s each on 16 vCPUs (AMD EPYC, Intel Xeon)."]}